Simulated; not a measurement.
{"formula": "K3AgTe4", "space_group": "Immm", "property": "band gap", "method": {"name": "HSE06, without phonons or spin–orbit coupling, but for the values that name the coupling", "program": "dft", "known_error": "In our tests HSE06 closed several narrow gaps, of up to 0.3 eV, and an optical one of 0.75 eV. A zero can also be false where the real crystal has a lower symmetry."}, "notes": ["The calculation keeps the crystal's symmetry, so it could miss a gap that needs orbitals or charges to order, or atoms to pair."], "values": {"band_gap_eV": 0.0, "band_gap_with_spin_orbit_eV": 0.0}, "structure": {"cell": {"a": 5.326, "b": 6.359, "c": 18.198}, "sites": [["K", "2a", 0, 0, 0], ["K", "4j", 0.5, 0, 0.2987], ["Ag", "2c", 0.5, 0.5, 0], ["Te", "8l", 0, 0.2622, 0.3799]], "relaxed_in": "r²SCAN+rVV10", "starting_structure": "a calculated one from the Alexandria database"}, "ground_state": {"method": "r²SCAN+rVV10", "program": "dft", "energy_above_hull_meV_per_atom": 96, "band_gap_eV": 0.0, "band_gap_with_spin_orbit_eV": 0.0, "magnetic_order": "none"}, "notes_on_the_results": {"notes": ["When HSE06 is made self-consistent with spin–orbit coupling, there is still no gap."]}, "run_times": {"this_property": ["HSE06 single point with band energies (8 atoms, 64 k-points, bands at 4 k-points): 34 s on 16 vCPUs (Intel Xeon).", "HSE06 single point (8 atoms, 64 k-points): 21 s on 16 vCPUs (Intel Xeon).", "r²SCAN+SOC single point with band energies (8 atoms, 120 k-points, with a search for the band edges over many further k-points): 37 s on 16 vCPUs (Intel Xeon).", "HSE06+SOC single point with band energies (8 atoms, 64 k-points, bands at 2 k-points): 3.1 min on 32 vCPUs (Intel Xeon).", "r²SCAN single point, 2 runs (8 atoms): 19 s (36 k-points) and 39 s (288 k-points) on 4 vCPUs (Intel Xeon).", "r²SCAN single point with band energies (8 atoms, 200 k-points, bands at 147 k-points): 10 s on 16 vCPUs (Intel Xeon).", "Together these used 2.2 vCPU-hours."]}}